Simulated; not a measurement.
{"film": "amorphous In–Ga–Zn oxide (In:Ga:Zn = 2:1:2)", "defect": "one added H", "method": "Plane-wave PAW DFT in VASP 6.6.1, with the potentials In_d, Ga_d_GW, Zn, O and H, at 450 eV, in a periodic amorphous cell of about 72 metal atoms, made self-consistent at the one k-point (¼, ¼, ¼). Each run begins with a rough one in PBEsol, which in a charged cell gives a BRMIX warning, as it starts from neutral atoms. Every run is a single point at a structure that r²SCAN relaxed in our DFT code, in a cell that a learned potential had quenched. A defect's structure is a minimum from a search about one site. It needn't be the lowest there, nor its charge the stable one. The cell has one defect for about 100 O, and a uniform background cancels any charge. Its O are matched to the perfect film's by the least movement, which also names any vacant site, and a distance from the defect is from the nearest of that site and its H. r²SCAN and LAK are meta-GGAs, and HSE06 is a screened hybrid. A quadrupole coupling, as NMR sees it, is C_Q = eQV_zz/h, where V_zz is the largest principal value in size of the electric field gradient at the nucleus, with the atoms at rest and no spin. η is that tensor's asymmetry, from 0 to 1, and near 1 the sign of C_Q means little. Q is 2.85783 for ²H, −25.58 for ¹⁷O, 772 for ¹¹⁵In, 107 for ⁷¹Ga and 122 for ⁶⁷Zn, in mb (Pyykkö, Mol. Phys. 116, 1328, 2018), the last good to 8%. The cores are frozen, so their polarisation is left out. The atoms described are any H, any hydroxyl's O, the nearest metal to any H on metal and, where electrons are trapped, the nearby metal or pair of metals whose spheres gain most s electrons in r²SCAN. Beside an H, those must also match the metals that hold the electrons in our DFT code. If that leaves no O or no metal, the most changed one is added, which is that within 4 Å whose 1s level the defect moves most, up or down. In, Ga and Zn count as bonded to O within 2.65, 2.35 and 2.5 Å, and to H within 2.45, 2.2 and 2.25, and H to O within 1.3.", "film's_making": "The film is modelled by 7 cubic, periodic and stoichiometric cells of 161 atoms, with no surface and no hydrogen of their own. A learned potential cooled each from a melt, at 10 K/ps from 1,900 to 700 K, at no pressure. 1 more of this film's cells was dropped for beginning to crystallise. r²SCAN relaxed the cells to zero pressure, though a cube keeps a shear stress of about 1 GPa, and aged them: it put a vacancy (neutral, and +2) or a proton at each O, or a hydride beside each metal atom, relaxed, undid that and relaxed again, and kept any form that was over 0.04 eV lower with no O–O or metal–metal bond. A wider search can still find lower ones. A sputtered or ALD film isn't made so, and its structure may differ.", "known_errors": "Against PySCF's r²SCAN with all electrons in 11 small molecules, the gradients at In, Ga and Zn were on average 10 to 12% too small with the usual potentials, and 2 to 4% with semicore ones, which free the next s and p shells. With either they were about 4% too small at O, and 3% too large at H. In four cells of amorphous InGaZnO₄, semicore potentials raised In's by 10%, Ga's by 9% and Zn's by 4%. No value here is corrected for that. In five defects' cells with the usual potentials, a cutoff of 600 eV or four k-points moved an element's in r²SCAN by under 1% on average. No larger cell was tried, and no second code has repeated a film.", "lab_check": "Against seven measured couplings of Zn, Ga and O in crystalline oxides and hydroxides, r²SCAN's median miss was 20%, which misses our bar of 15%, LAK's 20% and HSE06's 18%. r²SCAN's were 20 to 26% too small at three Ga, 43% at the one Zn, and up to 17% too large at three O. With semicore potentials, which we tried afterwards, its median miss was 18%. We found none at In or H, or in a film.", "series": "Quadrupole couplings: added H atoms in amorphous In–Ga–Zn oxide (In:Ga:Zn = 2:1:2)", "cell": {"name": "cell 1, site 93", "atoms_with_no_defect": "In28 Ga14 Zn28 O91", "side_Å": 12.74, "film's_density_g/cm³": 6.03}, "charge": "−1", "hydrogen_is": "a hydroxyl", "atoms_within_4_Å_of_the_defect_or_described_below,_by_their_numbers_in_this_cell,_xyz_in_Å": "H 161: 0.00 0.00 0.00; O 145: 0.17 -0.95 -0.25; O 75: -0.41 1.57 0.39; In 27: -1.72 0.67 1.81; Zn 60: 0.05 -1.34 -2.31; In 20: 2.32 -1.36 -0.26; In 24: -1.41 -2.31 0.37; In 16: -0.56 1.99 -1.84; O 136: 2.73 0.73 -0.09; In 0: 1.54 2.34 0.60; O 93: -0.96 -1.46 2.37; O 88: 0.45 0.43 -2.93; O 106: -2.87 -0.73 0.68; O 100: 1.35 0.21 2.95; O 105: -2.44 1.13 -1.93; O 80: -1.47 -2.45 -1.91; O 127: 2.07 -1.71 -2.36; Zn 45: -3.45 -0.17 -1.03; O 137: 1.28 2.99 -1.58; O 140: 1.75 -3.37 -0.09; In 6: 0.97 -2.05 3.17; Zn 50: 2.51 -3.70 1.66", "about_this_form": ["In r²SCAN this form's highest filled level lies over the conduction edge or within 0.3 eV of it, so in a larger cell the band may take its electrons.", "Its H is bonded as at charge +1, and metals nearby trap the two further electrons. Except in Ga-rich films with no In, such forms nearly always lie over their site's form at +1 in HSE06, even with the Fermi level at the conduction edge.", "The film doesn't go back once this defect is undone, so its changes include a lasting rearrangement."], "nuclei": [{"nucleus": "²H of atom 161", "is": "a hydroxyl's H", "neighbours_(and_how_many_O_each_metal_has)": "nearest O at 0.995 and 1.67 Å; its O has Zn at 2.10 Å (4 O), In at 2.19 Å (6 O), In at 2.19 Å (5 O)", "C_Q_MHz": {"r²SCAN": 0.201, "LAK": 0.199, "HSE06": 0.201}, "η": {"r²SCAN": 0.07, "LAK": 0.07, "HSE06": 0.07}}, {"nucleus": "¹⁷O of atom 145", "is": "a hydroxyl's O", "neighbours_(and_how_many_O_each_metal_has)": "Zn at 2.10 Å (4 O), In at 2.19 Å (6 O), In at 2.19 Å (5 O); H at 0.995 Å", "from_the_defect_Å": 0.99, "in_the_perfect_film": "Zn at 2.00 Å (4 O), In at 2.09 Å (6 O), In at 2.10 Å (5 O)", "moved_from_there_Å": 0.13, "in_the_perfect_film_in_r²SCAN": {"C_Q_MHz": -3.12, "η": 0.36}, "C_Q_MHz": {"r²SCAN": -4.59, "LAK": -4.9, "HSE06": -4.61}, "η": {"r²SCAN": 0.76, "LAK": 0.66, "HSE06": 0.8}}, {"nucleus": "¹¹⁵In of atom 6", "is": "a metal with a share of the trapped electrons", "neighbours": "O at 2.17, 2.24, 2.24 and 2.30 Å; nearest metal Zn at 2.71 Å", "from_the_defect_Å": 3.9, "in_the_perfect_film": "O at 2.03, 2.10, 2.11, 2.12 and 2.19 Å; nearest metal Zn at 3.02 Å", "moved_from_there_Å": 0.36, "s_electrons_gained_in_r²SCAN": 0.16, "in_the_perfect_film_in_r²SCAN": {"C_Q_MHz": 144, "η": 0.85}, "C_Q_MHz": {"r²SCAN": -259, "LAK": -277, "HSE06": -284}, "η": {"r²SCAN": 0.51, "LAK": 0.45, "HSE06": 0.48}}, {"nucleus": "⁶⁷Zn of atom 50", "is": "a metal with a share of the trapped electrons", "neighbours": "O at 1.94, 1.98 and 2.21 Å; nearest metal In at 2.71 Å", "from_the_defect_Å": 4.77, "in_the_perfect_film": "O at 1.87, 1.99, 2.05, 2.16 and 2.28 Å; nearest metal In at 2.85 Å", "moved_from_there_Å": 0.53, "s_electrons_gained_in_r²SCAN": 0.05, "in_the_perfect_film_in_r²SCAN": {"C_Q_MHz": -24.3, "η": 0.58}, "C_Q_MHz": {"r²SCAN": -24.0, "LAK": -23.9, "HSE06": -24.4}, "η": {"r²SCAN": 0.49, "LAK": 0.56, "HSE06": 0.59}}], "other_atoms_within_4_Å": {"columns": "the atom (and its neighbours), its distance from the defect in Å, C_Q in MHz in the perfect film in r²SCAN, the same here in r²SCAN, LAK and HSE06, and η here in r²SCAN", "rows": ["O 75 (In3) 1.67 5.18 4.39 4.04 4.68 0.89", "In 27 (5 O) 2.59 160 -175 -173 -184 0.42", "Zn 60 (4 O) 2.67 -21.1 -27.6 -28.0 -28.8 0.67", "In 20 (5 O) 2.70 193 298 294 312 0.14", "In 24 (6 O) 2.74 170 -191 -190 -202 0.35", "In 16 (6 O) 2.77 199 -202 -202 -214 0.84", "O 136 (In3) 2.83 4.27 4.44 4.09 4.72 0.63", "In 0 (5 O) 2.86 297 303 300 318 0.21", "O 93 (In3Zn) 2.94 -2.15 2.09 1.88 2.24 0.69", "O 88 (In2GaZn) 3.00 -1.79 -1.50 -1.40 -1.61 0.45", "O 106 (In3Zn) 3.04 1.32 0.74 0.63 0.77 0.36", "O 100 (InGaZn) 3.26 -3.54 -3.20 -3.10 -3.40 0.24", "O 105 (In2Zn) 3.31 4.25 4.23 3.82 4.51 0.66", "O 80 (In2Zn2) 3.44 -1.96 -1.60 -1.54 -1.65 0.87", "O 127 (In2Zn, was In3Zn) 3.57 -2.91 2.40 2.24 2.50 0.95", "Zn 45 (3 O) 3.60 56.0 54.9 55.8 55.4 0.13", "O 137 (In3Ga) 3.62 3.88 4.84 4.53 5.08 0.23", "O 140 (In2Zn) 3.80 4.66 -4.56 -4.26 -4.64 0.95"]}, "run_times": ["r²SCAN ground state, with core levels and field gradients, in VASP, 2 runs (161 to 162 atoms): 457 to 555 s each on 16 vCPUs (Intel Xeon).", "LAK ground state, with core levels and field gradients, in VASP (162 atoms): 445 s on 16 vCPUs (AMD EPYC).", "HSE06 ground state, with core levels and field gradients, in VASP (162 atoms): 2,212 s on 16 vCPUs (Intel Xeon)."]}